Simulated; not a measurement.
{"formula": "Sr2MgPt4As3", "space_group": "P-4m2", "property": "Bader charges", "method": {"name": "r²SCAN, with Bader's analysis of the density", "program": "our DFT code", "known_error": "In our tests on over 100 crystals, our DFT code's and VASP's mean charges of an element differed by 0.01 e in the median, and by about 0.3 e at most, in perchlorates, where our DFT code's match a calculation with all the electrons."}, "notes": ["Sites are numbered by element in the order of the structure's list, and are given only where an element's atoms differ by 0.05 e or more.", "A Bader charge is not an oxidation state: in a salt it's usually smaller, and in an alloy it also counts how the atoms share the space.", "Our own script averages the atoms' charges, and gives any maximum of the density on a bond between two like atoms of a non-metal or metalloid to those atoms.", "Electrons between the atoms, as in an electride, count as an atom's unless the density has a maximum there.", "The values leave out spin–orbit coupling."], "values": {"mean_charges_e": {"Sr": 1.43, "Mg": 1.56, "Pt": -0.99, "As": -0.15}, "charges_of_unlike_sites_e": {"Pt1": -0.58, "Pt2": -0.59, "Pt3": -1.4, "As1": -0.34, "As2": -0.05}, "mean_basin_volumes_Å3": {"Sr": 17.8, "Mg": 6.1, "Pt": 25.2, "As": 19.2}}, "structure": {"cell": {"a": 4.375, "c": 10.471}, "sites": [["Sr", "2g", 0, 0.5, 0.258], ["Mg", "1a", 0, 0, 0], ["Pt", "1c", 0.5, 0.5, 0.5], ["Pt", "1d", 0, 0, 0.5], ["Pt", "2g", 0, 0.5, 0.8649], ["As", "1b", 0.5, 0.5, 0], ["As", "2g", 0, 0.5, 0.628]], "relaxed_in": "r²SCAN", "starting_structure": "a calculated one from the Alexandria database"}, "ground_state": {"method": "r²SCAN", "program": "our DFT code", "energy_above_hull_meV_per_atom": 123, "magnetic_order": "none"}, "run_times": {"this_property": ["Our DFT code, r²SCAN single point with Bader charges (10 atoms, 432 k-points): 74 s on 4 vCPUs (Intel Xeon)."]}}